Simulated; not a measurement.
{"series": "Gases splitting across Ti–O in amorphous TiO₂", "what_changes": "the gas", "about": "These values are gathered from the members' own records, and the series may have further members that aren't given here. A pair of members is compared in the methods that have both. The methods disagree on it if two put it in opposite orders, each by more than any stated margin, and it's otherwise too close to tell if one is within that margin. Signs are counted likewise. A percentage is null where the mean size is within the margin. Agreement between methods doesn't show that they're right.", "quantities": [{"quantity": "the lowest top over the free gas, in eV", "methods_and_checks": ["Plane-wave PAW DFT in VASP 6.6.1, at Γ, in periodic amorphous cells with no surface, which a learned potential quenched or annealed and DFT relaxed. The learned potential PET-MAD searched the bonds, and r²SCAN+rVV10 repeated a few. The other methods are single points at its structures. A molecule H–Y splits across a bond M–X, to give M–Y and X–H. It reacts, with no second one to help it, and energies have no zero-point term. A top is a path's highest saddle, and its barrier counts from the lowest minimum found before it, inside the film. A lowest value is among the few bonds that DFT repeated, and a typical one is a mean over about three near the potential's median. Energies over the free gas include the strain of making room in a cell of fixed volume, which a surface would spare, and which can outweigh the bonds' own energies in a dense film or for a large molecule. At a metal, Y usually ends among several cations, of which M is only one and needn't be the nearest, so a film's different bonds can give much the same products. In a silicate X may have no second Si, so that the reaction there cuts no bridge between two Si. These reactions missed our thin check against measurements: the lowest energies of reaction were about 1.1 eV (530%) too low, the measured ones lay between our lowest and typical ones, and one of three orders was wrong. In small molecules all four functionals put such tops about 0.2 eV (15%) under CCSD(T)'s, so their agreement doesn't bound the error. A typical value is also unsure by about 0.2 eV (11 to 27%), from the choice of bonds. In films with a metal, a harder search moved values by up to 0.4 eV (about half their size), and a large molecule's typical ones by far more."], "members": [{"member": "H₂", "note": "M and X stay bonded.", "r²SCAN+rVV10": 1.13, "r²SCAN": 1.26, "rev-vdW-DF2": 1.2, "PBE0-D3(BJ)": 1.09}, {"member": "NH₃", "note": "M and X stay bonded.", "r²SCAN+rVV10": 0.48, "r²SCAN": 0.82, "rev-vdW-DF2": 0.67, "PBE0-D3(BJ)": 0.43}, {"member": "H₂O", "note": "M and X stay bonded.", "r²SCAN+rVV10": -0.45, "r²SCAN": -0.17, "rev-vdW-DF2": -0.25, "PBE0-D3(BJ)": -0.33}, {"member": "CH₃OH", "note": "By the potential, the molecule splits at another bond first at 5 of 24 random bonds, so it may have easier ways to react. M and X stay bonded.", "r²SCAN+rVV10": 0.05, "r²SCAN": 0.59, "rev-vdW-DF2": 0.31, "PBE0-D3(BJ)": 0.11}, {"member": "HF", "note": "Of the 6 bonds studied, the molecule splits at another bond first at 3. By the potential, the molecule splits at another bond first at 14 of 24 random bonds, so it may have easier ways to react. M and X stay bonded. It isn't known whether the film goes back to what it was once the gas is taken away.", "r²SCAN+rVV10": -0.21, "r²SCAN": 0.0, "rev-vdW-DF2": 0.0, "PBE0-D3(BJ)": 0.0}, {"member": "H₂S", "note": "Of the 5 bonds studied, the molecule splits at another bond first at 1. M and X stay bonded. With the gas taken from the path's start, the film relaxes to a form 0.19 eV over its first, so energies over the bare film may be too high by as much, and the barrier off by as much.", "r²SCAN+rVV10": 0.73, "r²SCAN": 1.19, "rev-vdW-DF2": 0.85, "PBE0-D3(BJ)": 0.61}, {"member": "HCl", "note": "Of the 5 bonds studied, the molecule splits at another bond first at 3 and falls apart with no barrier once it's put there at 1. The lowest start with no barrier lies about 0.3 eV over the free gas, in r²SCAN+rVV10. By the potential, the molecule splits at another bond first at 13 of 24 random bonds, so it may have easier ways to react. M and X stay bonded.", "r²SCAN+rVV10": 0.3, "r²SCAN": 0.69, "rev-vdW-DF2": 0.44, "PBE0-D3(BJ)": 0.3}, {"member": "HBr", "note": "Of the 4 bonds studied, the molecule splits at another bond first at 2 and falls apart with no barrier once it's put there at 2. The lowest start with no barrier lies about 0.6 eV over the free gas, in r²SCAN+rVV10. By the potential, the molecule splits at another bond first at 12 of 24 random bonds, so it may have easier ways to react."}], "agreement": {"margin": 0.1, "all methods": {"on_each_member's_sign": {"agree": 5, "disagree": 0, "too_close_to_tell": 2}, "on_each_pair's_order": {"agree": 19, "disagree": 0, "too_close_to_tell": 2}}, "r²SCAN against r²SCAN+rVV10": {"on_each_member's_sign": {"agree": 5, "disagree": 0, "too_close_to_tell": 2}, "on_each_pair's_order": {"agree": 19, "disagree": 0, "too_close_to_tell": 2}, "mean_difference": 0.336, "mean_absolute_difference_as_percent_of_the_mean_size": 70.1, "mean_absolute_difference_in_changes_between_members_as_percent_of_their_mean_size": 26.1}, "rev-vdW-DF2 against r²SCAN+rVV10": {"on_each_member's_sign": {"agree": 5, "disagree": 0, "too_close_to_tell": 2}, "on_each_pair's_order": {"agree": 21, "disagree": 0}, "mean_difference": 0.17, "mean_absolute_difference_as_percent_of_the_mean_size": 35.5, "mean_absolute_difference_in_changes_between_members_as_percent_of_their_mean_size": 11.5}, "PBE0-D3(BJ) against r²SCAN+rVV10": {"on_each_member's_sign": {"agree": 5, "disagree": 0, "too_close_to_tell": 2}, "on_each_pair's_order": {"agree": 21, "disagree": 0}, "mean_difference": 0.0257, "mean_absolute_difference_as_percent_of_the_mean_size": 17.9, "mean_absolute_difference_in_changes_between_members_as_percent_of_their_mean_size": 20.3}}}, {"quantity": "the barrier at the bond with the lowest top, in eV"}, {"quantity": "the lowest energy of reaction, in eV", "methods_and_checks": ["Plane-wave PAW DFT in VASP 6.6.1, at Γ, in periodic amorphous cells with no surface, which a learned potential quenched or annealed and DFT relaxed. The learned potential PET-MAD searched the bonds, and r²SCAN+rVV10 repeated a few. The other methods are single points at its structures. A molecule H–Y splits across a bond M–X, to give M–Y and X–H. It reacts, with no second one to help it, and energies have no zero-point term. A top is a path's highest saddle, and its barrier counts from the lowest minimum found before it, inside the film. A lowest value is among the few bonds that DFT repeated, and a typical one is a mean over about three near the potential's median. Energies over the free gas include the strain of making room in a cell of fixed volume, which a surface would spare, and which can outweigh the bonds' own energies in a dense film or for a large molecule. At a metal, Y usually ends among several cations, of which M is only one and needn't be the nearest, so a film's different bonds can give much the same products. In a silicate X may have no second Si, so that the reaction there cuts no bridge between two Si. These reactions missed our thin check against measurements: the lowest energies of reaction were about 1.1 eV (530%) too low, the measured ones lay between our lowest and typical ones, and one of three orders was wrong. In small molecules all four functionals put such tops about 0.2 eV (15%) under CCSD(T)'s, so their agreement doesn't bound the error. A typical value is also unsure by about 0.2 eV (11 to 27%), from the choice of bonds. In films with a metal, a harder search moved values by up to 0.4 eV (about half their size), and a large molecule's typical ones by far more."], "members": [{"member": "H₂", "note": "H₂ might instead reduce the cations, with both H on O, which wasn't searched, and may end far lower. M and X stay bonded.", "r²SCAN+rVV10": 0.45, "r²SCAN": 0.6, "rev-vdW-DF2": 0.5, "PBE0-D3(BJ)": 0.41}, {"member": "NH₃", "note": "M and X stay bonded.", "r²SCAN+rVV10": -0.34, "r²SCAN": -0.02, "rev-vdW-DF2": -0.15, "PBE0-D3(BJ)": -0.41}, {"member": "H₂O", "note": "M and X stay bonded.", "r²SCAN+rVV10": -0.9, "r²SCAN": -0.59, "rev-vdW-DF2": -0.65, "PBE0-D3(BJ)": -0.76}, {"member": "CH₃OH", "note": "M and X stay bonded. With the gas taken from the path's start, the film relaxes to a form 0.19 eV over its first, so energies over the bare film may be too high by as much, and the barrier off by as much.", "r²SCAN+rVV10": -0.25, "r²SCAN": 0.3, "rev-vdW-DF2": 0.04, "PBE0-D3(BJ)": -0.12}, {"member": "HF", "note": "M and X stay bonded.", "r²SCAN+rVV10": -1.33, "r²SCAN": -1.15, "rev-vdW-DF2": -1.1, "PBE0-D3(BJ)": -1.25}, {"member": "H₂S", "note": "M and X stay bonded. With the gas taken from the path's start, the film relaxes to a form 0.19 eV over its first, so energies over the bare film may be too high by as much, and the barrier off by as much.", "r²SCAN+rVV10": -0.11, "r²SCAN": 0.36, "rev-vdW-DF2": 0.07, "PBE0-D3(BJ)": -0.25}, {"member": "HCl", "note": "M and X stay bonded.", "r²SCAN+rVV10": -0.59, "r²SCAN": -0.19, "rev-vdW-DF2": -0.36, "PBE0-D3(BJ)": -0.6}, {"member": "HBr", "note": "M and X stay bonded.", "r²SCAN+rVV10": -0.52, "r²SCAN": -0.05, "rev-vdW-DF2": -0.3, "PBE0-D3(BJ)": -0.62}], "agreement": {"margin": 0.1, "all methods": {"on_each_member's_sign": {"agree": 4, "disagree": 2, "too_close_to_tell": 2}, "on_each_pair's_order": {"agree": 24, "disagree": 1, "too_close_to_tell": 3}}, "r²SCAN against r²SCAN+rVV10": {"on_each_member's_sign": {"agree": 4, "disagree": 2, "too_close_to_tell": 2}, "on_each_pair's_order": {"agree": 24, "disagree": 0, "too_close_to_tell": 4}, "mean_difference": 0.356, "mean_absolute_difference_as_percent_of_the_mean_size": 63.5, "mean_absolute_difference_in_changes_between_members_as_percent_of_their_mean_size": 27.3}, "rev-vdW-DF2 against r²SCAN+rVV10": {"on_each_member's_sign": {"agree": 6, "disagree": 0, "too_close_to_tell": 2}, "on_each_pair's_order": {"agree": 25, "disagree": 0, "too_close_to_tell": 3}, "mean_difference": 0.205, "mean_absolute_difference_as_percent_of_the_mean_size": 36.5, "mean_absolute_difference_in_changes_between_members_as_percent_of_their_mean_size": 12.3}, "PBE0-D3(BJ) against r²SCAN+rVV10": {"on_each_member's_sign": {"agree": 8, "disagree": 0}, "on_each_pair's_order": {"agree": 25, "disagree": 1, "too_close_to_tell": 2}, "mean_difference": -0.00125, "mean_absolute_difference_as_percent_of_the_mean_size": 15.8, "mean_absolute_difference_in_changes_between_members_as_percent_of_their_mean_size": 20.4}}}, {"quantity": "a typical top over the free gas, in eV", "methods_and_checks": ["Plane-wave PAW DFT in VASP 6.6.1, at Γ, in periodic amorphous cells with no surface, which a learned potential quenched or annealed and DFT relaxed. The learned potential PET-MAD searched the bonds, and r²SCAN+rVV10 repeated a few. The other methods are single points at its structures. A molecule H–Y splits across a bond M–X, to give M–Y and X–H. It reacts, with no second one to help it, and energies have no zero-point term. A top is a path's highest saddle, and its barrier counts from the lowest minimum found before it, inside the film. A lowest value is among the few bonds that DFT repeated, and a typical one is a mean over about three near the potential's median. Energies over the free gas include the strain of making room in a cell of fixed volume, which a surface would spare, and which can outweigh the bonds' own energies in a dense film or for a large molecule. At a metal, Y usually ends among several cations, of which M is only one and needn't be the nearest, so a film's different bonds can give much the same products. In a silicate X may have no second Si, so that the reaction there cuts no bridge between two Si. These reactions missed our thin check against measurements: the lowest energies of reaction were about 1.1 eV (530%) too low, the measured ones lay between our lowest and typical ones, and one of three orders was wrong. In small molecules all four functionals put such tops about 0.2 eV (15%) under CCSD(T)'s, so their agreement doesn't bound the error. A typical value is also unsure by about 0.2 eV (11 to 27%), from the choice of bonds. In films with a metal, a harder search moved values by up to 0.4 eV (about half their size), and a large molecule's typical ones by far more."], "members": [{"member": "H₂", "note": "It's over 3 bonds. M and X stay bonded at 2 of them. A doubt at one of them: With the gas taken from the path's start, the film relaxes to a form 0.19 eV over its first, so energies over the bare film may be too high by as much, and the barrier off by as much.", "r²SCAN+rVV10": 2.08, "r²SCAN": 2.21, "rev-vdW-DF2": 2.12, "PBE0-D3(BJ)": 1.98}, {"member": "NH₃", "note": "It's over 3 bonds. M and X stay bonded at 3 of them.", "r²SCAN+rVV10": 2.19, "r²SCAN": 2.54, "rev-vdW-DF2": 2.32, "PBE0-D3(BJ)": 2.15}, {"member": "H₂O", "note": "It's over 3 bonds. M and X stay bonded at 3 of them. A doubt at one of them: The path's own end is only 0.18 eV under its top, so the way on to the products' lowest form may pass higher. A doubt at one of them: The path's own end is only 0.01 eV under its top, so the way on to the products' lowest form may pass higher.", "r²SCAN+rVV10": 1.1, "r²SCAN": 1.39, "rev-vdW-DF2": 1.27, "PBE0-D3(BJ)": 1.21}, {"member": "CH₃OH", "note": "It's over 3 bonds. M and X stay bonded at 3 of them. A doubt at one of them: The path's own end is only 0.06 eV under its top, so the way on to the products' lowest form may pass higher.", "r²SCAN+rVV10": 3.6, "r²SCAN": 4.14, "rev-vdW-DF2": 3.8, "PBE0-D3(BJ)": 3.63}, {"member": "HF", "note": "Of the 3 typical bonds studied, the molecule splits at another bond first at 3."}, {"member": "H₂S", "note": "It's over 2 bonds. The potential found a path of this reaction's own at only 6 of 24 random bonds. Of the 3 typical bonds studied, the molecule splits at another bond first at 1. M and X stay bonded at 2 of them. A doubt at one of them: With the gas taken from the path's start, the film relaxes to a form 0.71 eV over its first, so energies over the bare film may be too high by as much, and the barrier off by as much.", "r²SCAN+rVV10": 3.49, "r²SCAN": 3.94, "rev-vdW-DF2": 3.55, "PBE0-D3(BJ)": 3.19}, {"member": "HCl", "note": "Of the 3 typical bonds studied, the molecule splits at another bond first at 3."}, {"member": "HBr", "note": "Of the 2 typical bonds studied, the molecule splits at another bond first at 2."}], "agreement": {"margin": 0.1, "all methods": {"on_each_member's_sign": {"agree": 5, "disagree": 0}, "on_each_pair's_order": {"agree": 10, "disagree": 0}}, "r²SCAN against r²SCAN+rVV10": {"on_each_member's_sign": {"agree": 5, "disagree": 0}, "on_each_pair's_order": {"agree": 10, "disagree": 0}, "mean_difference": 0.352, "mean_absolute_difference_as_percent_of_the_mean_size": 14.1, "mean_absolute_difference_in_changes_between_members_as_percent_of_their_mean_size": 15.3}, "rev-vdW-DF2 against r²SCAN+rVV10": {"on_each_member's_sign": {"agree": 5, "disagree": 0}, "on_each_pair's_order": {"agree": 10, "disagree": 0}, "mean_difference": 0.12, "mean_absolute_difference_as_percent_of_the_mean_size": 4.8, "mean_absolute_difference_in_changes_between_members_as_percent_of_their_mean_size": 6.7}, "PBE0-D3(BJ) against r²SCAN+rVV10": {"on_each_member's_sign": {"agree": 5, "disagree": 0}, "on_each_pair's_order": {"agree": 10, "disagree": 0}, "mean_difference": -0.06, "mean_absolute_difference_as_percent_of_the_mean_size": 4.7, "mean_absolute_difference_in_changes_between_members_as_percent_of_their_mean_size": 14.8}}}, {"quantity": "a typical energy of reaction, in eV", "methods_and_checks": ["Plane-wave PAW DFT in VASP 6.6.1, at Γ, in periodic amorphous cells with no surface, which a learned potential quenched or annealed and DFT relaxed. The learned potential PET-MAD searched the bonds, and r²SCAN+rVV10 repeated a few. The other methods are single points at its structures. A molecule H–Y splits across a bond M–X, to give M–Y and X–H. It reacts, with no second one to help it, and energies have no zero-point term. A top is a path's highest saddle, and its barrier counts from the lowest minimum found before it, inside the film. A lowest value is among the few bonds that DFT repeated, and a typical one is a mean over about three near the potential's median. Energies over the free gas include the strain of making room in a cell of fixed volume, which a surface would spare, and which can outweigh the bonds' own energies in a dense film or for a large molecule. At a metal, Y usually ends among several cations, of which M is only one and needn't be the nearest, so a film's different bonds can give much the same products. In a silicate X may have no second Si, so that the reaction there cuts no bridge between two Si. These reactions missed our thin check against measurements: the lowest energies of reaction were about 1.1 eV (530%) too low, the measured ones lay between our lowest and typical ones, and one of three orders was wrong. In small molecules all four functionals put such tops about 0.2 eV (15%) under CCSD(T)'s, so their agreement doesn't bound the error. A typical value is also unsure by about 0.2 eV (11 to 27%), from the choice of bonds. In films with a metal, a harder search moved values by up to 0.4 eV (about half their size), and a large molecule's typical ones by far more."], "members": [{"member": "H₂", "note": "It's over 3 bonds. M and X stay bonded at 2 of them. A doubt at one of them: With the gas taken from the path's start, the film relaxes to a form 0.19 eV over its first, so energies over the bare film may be too high by as much, and the barrier off by as much.", "r²SCAN+rVV10": 1.56, "r²SCAN": 1.68, "rev-vdW-DF2": 1.61, "PBE0-D3(BJ)": 1.41}, {"member": "NH₃", "note": "It's over 3 bonds. M and X stay bonded at 3 of them.", "r²SCAN+rVV10": 1.3, "r²SCAN": 1.66, "rev-vdW-DF2": 1.47, "PBE0-D3(BJ)": 1.25}, {"member": "H₂O", "note": "It's over 3 bonds. M and X stay bonded at 3 of them.", "r²SCAN+rVV10": 0.46, "r²SCAN": 0.76, "rev-vdW-DF2": 0.64, "PBE0-D3(BJ)": 0.63}, {"member": "CH₃OH", "note": "It's over 3 bonds. M and X stay bonded at 3 of them.", "r²SCAN+rVV10": 2.56, "r²SCAN": 3.11, "rev-vdW-DF2": 2.79, "PBE0-D3(BJ)": 2.62}, {"member": "HF", "note": "It's over 3 bonds. The potential found a path of this reaction's own at only 8 of 24 random bonds. M and X stay bonded at 3 of them.", "r²SCAN+rVV10": -0.08, "r²SCAN": 0.14, "rev-vdW-DF2": 0.21, "PBE0-D3(BJ)": 0.1}, {"member": "H₂S", "note": "It's over 3 bonds. The potential found a path of this reaction's own at only 6 of 24 random bonds. M and X stay bonded at 2 of them. A doubt at one of them: With the gas taken from the path's start, the film relaxes to a form 0.71 eV over its first, so energies over the bare film may be too high by as much, and the barrier off by as much.", "r²SCAN+rVV10": 2.01, "r²SCAN": 2.46, "rev-vdW-DF2": 2.14, "PBE0-D3(BJ)": 1.74}, {"member": "HCl", "note": "It's over 3 bonds. The potential found a path of this reaction's own at only 9 of 24 random bonds. M and X stay bonded at 2 of them.", "r²SCAN+rVV10": 1.13, "r²SCAN": 1.54, "rev-vdW-DF2": 1.25, "PBE0-D3(BJ)": 1.12}, {"member": "HBr", "note": "It's over 2 bonds. The potential found a path of this reaction's own at only 7 of 24 random bonds. M and X stay bonded at 2 of them.", "r²SCAN+rVV10": 1.69, "r²SCAN": 2.15, "rev-vdW-DF2": 1.82, "PBE0-D3(BJ)": 1.51}], "agreement": {"margin": 0.1, "all methods": {"on_each_member's_sign": {"agree": 7, "disagree": 0, "too_close_to_tell": 1}, "on_each_pair's_order": {"agree": 26, "disagree": 0, "too_close_to_tell": 2}}, "r²SCAN against r²SCAN+rVV10": {"on_each_member's_sign": {"agree": 7, "disagree": 0, "too_close_to_tell": 1}, "on_each_pair's_order": {"agree": 27, "disagree": 0, "too_close_to_tell": 1}, "mean_difference": 0.359, "mean_absolute_difference_as_percent_of_the_mean_size": 26.6, "mean_absolute_difference_in_changes_between_members_as_percent_of_their_mean_size": 16.7}, "rev-vdW-DF2 against r²SCAN+rVV10": {"on_each_member's_sign": {"agree": 7, "disagree": 0, "too_close_to_tell": 1}, "on_each_pair's_order": {"agree": 28, "disagree": 0}, "mean_difference": 0.163, "mean_absolute_difference_as_percent_of_the_mean_size": 12.0, "mean_absolute_difference_in_changes_between_members_as_percent_of_their_mean_size": 8.6}, "PBE0-D3(BJ) against r²SCAN+rVV10": {"on_each_member's_sign": {"agree": 7, "disagree": 0, "too_close_to_tell": 1}, "on_each_pair's_order": {"agree": 27, "disagree": 0, "too_close_to_tell": 1}, "mean_difference": -0.0312, "mean_absolute_difference_as_percent_of_the_mean_size": 9.9, "mean_absolute_difference_in_changes_between_members_as_percent_of_their_mean_size": 19.8}}}]}